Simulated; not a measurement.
{"formula": "La2Fe5C4", "space_group": "Fmmm", "property": "plasma frequency and Fermi velocity", "method": {"name": "r²SCAN", "program": "The DFT code and BoltzTraP2 26.3.1", "known_error": "In our tests on 28 metals, its plasma frequencies missed the measured ones by 13% in the median and were mostly too high, most of all in the magnets Fe and FeSn, at 1.7 and 2.6 times the measured."}, "notes": ["BoltzTraP2 interpolated the bands from 313 irreducible k-points. The sums over the Fermi surface are at 300 K, without spin–orbit coupling. The plasma frequency is Drude's, unscreened. All electrons are taken to have one mean free path λ, which isn't calculated. Correlations that make electrons heavier are left out.", "These are the figures of the magnetic order that is given, and can change much with that order.", "The remaining notes are on the crystal's structure and ground state.", "r²SCAN puts the magnetic metals Cr, Fe and Co too low in energy beside many of their compounds, so one that has been made can seem unstable, most of all where that element is among its competing phases.", "r²SCAN can give a metal moments that are too large, or that the real one lacks, and can choose the wrong order."], "structure": {"cell": {"a": 4.944, "b": 10.214, "c": 10.258}, "sites": [["La", "8i", 0, 0, 0.349], ["Fe", "4a", 0, 0, 0], ["Fe", "8e", 0.25, 0.25, 0], ["Fe", "8f", 0.25, 0.25, 0.25], ["C", "16m", 0, 0.1586, 0.1323]], "relaxed_in": "r²SCAN", "starting_structure": "a calculated one from the Alexandria database"}, "values": {"plasma_frequency_eV": 2.56, "rms_fermi_velocity_1e5_m_per_s": 2.25, "resistivity_times_mean_free_path_1e-16_ohm_m2": 18.7, "lowest_plasma_frequency_eV": 2.46, "highest_plasma_frequency_eV": 2.75, "resistivity_times_mean_free_path_along_best_axis_1e-16_ohm_m2": 17.9, "resistivity_times_mean_free_path_along_worst_axis_1e-16_ohm_m2": 20.3, "spin_polarisation_of_current_percent": 2}, "ground_state": {"method": "r²SCAN", "program": "dft", "energy_above_hull_meV_per_atom": 223, "magnetic_order": "ferrimagnetic"}, "notes_on_the_results": {"notes": ["The plasma frequency is 2.75 eV along a, 2.47 along b and 2.46 along c, with a root mean square of 2.56.", "The resistivity times λ is 17.9 × 10⁻¹⁶ Ω m² along a, 18.1 along c and 20.3 along b, with a harmonic mean of 18.7.", "The mean plasma frequency is 1.83 eV for the majority spin and 1.79 eV for the minority spin, which add in squares. In these sums the two spins have 0.20 and 0.39 states per eV and atom, with root-mean-square velocities of 2.75 and 1.94 × 10⁵ m/s. With one relaxation time, the current's spin polarisation is 2%, in favour of the majority spin."]}, "run_times": {"this_property": ["r²SCAN single point with band energies, 3 runs (11 atoms, 768 k-points, spin-polarised): from 22 s (bands at 115 k-points) to 38 s (bands at 320 k-points) on 16 vCPUs (AMD EPYC), summing to 93 s.", "BoltzTraP2, band interpolation and Boltzmann transport, 2 runs (11 atoms): 7 s (11 bands, 115 irreducible k-points) and 9 s (12 bands, 313 irreducible k-points) on 4 vCPUs (Intel Xeon).", "Together these used 26 vCPU-minutes."]}}